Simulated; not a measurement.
{"film": "amorphous InGaZnO₄ (cooled at 270 K/ps)", "defect": "an oxygen vacancy", "method": "Plane-wave PAW DFT in VASP 6.6.1, with the potentials In_d, Ga_d_GW, Zn, O and H, at 450 eV, in a periodic amorphous cell of about 72 metal atoms, made self-consistent at the one k-point (¼, ¼, ¼). Each run begins with a rough one in PBEsol, which in a charged cell gives a BRMIX warning, as it starts from neutral atoms. Every run is a single point at a structure that r²SCAN relaxed in our DFT code, in a cell that a learned potential had quenched. A defect's structure is a minimum from a search about one site. It needn't be the lowest there, nor its charge the stable one. The cell has one defect for about 100 O, and a uniform background cancels any charge. Its O are matched to the perfect film's by the least movement, which also names any vacant site, and a distance from the defect is from the nearest of that site and its H. r²SCAN and LAK are meta-GGAs, and HSE06 is a screened hybrid. A shift is a core electron's binding energy, as XPS sees it, less its element's mean in the perfect cell. An initial-state shift has no hole, and is that of the depth of r²SCAN's 1s level, for the metals too. A shift with the hole comes from the cost in total energy of taking an electron from one atom's O 1s, In 3d, Ga 2p or Zn 2p shell and out of the cell, while the valence electrons relax, without spin, and the atoms and the other core electrons are held. That cost less the 1s level's depth is set against its mean over eight O, or two atoms of that metal, drawn at random from the perfect cell, and the difference is added to the initial-state shift. A defect's cell is aligned with the perfect one on the levels of the half of the atoms that lie furthest from the defect. The atoms described are any hydroxyl's O, the nearest metal to any H on metal and, where electrons are trapped, the nearby metal or pair of metals whose spheres gain most s electrons in r²SCAN. Beside an H, those must also match the metals that hold the electrons in our DFT code. If that leaves no O or no metal, the most changed one is added, which is that within 4 Å whose 1s level the defect moves most, up or down. In, Ga and Zn count as bonded to O within 2.65, 2.35 and 2.5 Å, and to H within 2.45, 2.2 and 2.25, and H to O within 1.3.", "film's_making": "The film is modelled by 8 cubic, periodic and stoichiometric cells of 168 atoms, with no surface and no hydrogen of their own. A learned potential cooled each from a melt, at 270 K/ps from 1,900 to 700 K, at no pressure. r²SCAN relaxed the cells to zero pressure, though a cube keeps a shear stress of about 1 GPa, and aged them: it put a vacancy (neutral, and +2) or a proton at each O, or a hydride beside each metal atom, relaxed, undid that and relaxed again, and kept any form that was over 0.04 eV lower with no O–O or metal–metal bond. A wider search can still find lower ones. A sputtered or ALD film isn't made so, and its structure may differ.", "known_errors": "An initial-state shift can have the wrong sign beside a defect: in our first 450 or so defects, r²SCAN's hole added 0.4 to 1.0 eV at a hydroxyl, and took 0.3 to 1.0 eV from a metal with trapped electrons, 0.2 ± 0.1 from a hydride's metal and 0.1 ± 0.2 from an O beside a vacancy. Beside a charged defect that was alone, with no free carriers, the shifts would be roughly 0.2 eV higher for each positive charge and lower for each negative one, which can be 100% of them, and that isn't added. The few drawn atoms leave the zero of the shifts with a hole unsure by about 0.04 eV, or 8% of a shift of 0.5 eV. In five defects' cells, a cutoff of 600 eV or four k-points moved r²SCAN's shifts by at most 0.01 eV, or 2% of their mean size. Between gases, such shifts were within about 5% of those of PySCF with all electrons, though each metal had only two or three gases. No larger cell was tried, and no second code has repeated a film.", "lab_check": "Against hydroxyls' measured O 1s shifts in eight crystalline hydroxides and oxyhydroxides, r²SCAN's were 14% (0.16 eV) off on average, mostly too small, which passes our bar of 25%. LAK's and HSE06's were 12% off. In amorphous InGaZnO₄, ZnGa₂O₄ and ZnAl₂O₄, seven separations of O 1s from a metal's line, less the same in that metal's own oxide, were 92% (0.23 eV) off in r²SCAN, which misses that bar, though the sources themselves scatter by 0.1 to 0.3 eV. The shifts of metal–metal bonds in GaSe and InSe had the right sign and were 33% too small, but are too few for a test. No shift at a vacancy or a hydride was checked.", "series": "XPS shifts: oxygen vacancies in amorphous InGaZnO₄ (cooled at 270 K/ps)", "cell": {"name": "cell 5, site 145", "atoms_with_no_defect": "In24 Ga24 Zn24 O96", "side_Å": 12.91, "film's_density_g/cm³": 5.75}, "charge": "0", "metals_about_the_vacant_site_in_the_perfect_film": "In2Ga", "atoms_within_4_Å_of_the_defect_or_described_below,_by_their_numbers_in_this_cell,_xyz_in_Å": "the vacant site: 0.00 0.00 0.00; Ga 29: 0.23 1.62 0.53; In 10: -1.81 -0.20 -0.77; In 19: 1.62 -1.39 -1.37; O 108: 0.40 2.14 -1.49; O 147: 1.53 -2.07 0.63; O 133: -1.51 -2.33 -0.60; Zn 52: -0.45 -2.65 0.97; O 127: 0.29 0.97 2.72; In 6: 1.60 -0.81 2.46; O 121: -1.34 -0.13 -2.82; Ga 36: -0.09 1.21 -2.97; O 104: 1.89 2.56 0.74; O 155: -1.01 3.02 0.75; O 165: -0.18 -1.80 2.77; O 93: -2.55 1.78 -1.22; O 142: 1.39 0.02 -3.06; O 87: 3.38 -0.17 -1.20; Zn 70: -1.19 -0.16 3.43; Ga 42: -2.78 2.51 0.43; O 156: 0.60 -2.62 -2.65; O 126: 3.32 0.17 1.84; In 22: 3.58 1.46 0.13", "atoms": [{"line": "O 1s of atom 147", "is": "the most changed O within 4 Å", "neighbours_(and_how_many_O_each_metal_has)": "Zn at 2.09 Å (4 O), In at 2.11 Å (5 O), In at 2.19 Å (6 O), In at 2.22 Å (5 O)", "from_the_defect_Å": 2.65, "in_the_perfect_film": "Zn at 2.07 Å (4 O), In at 2.12 Å (6 O), In at 2.15 Å (6 O), In at 2.17 Å (5 O)", "moved_from_there_Å": 0.15, "initial-state_shift_in_r²SCAN_eV": 0.47, "of_which_the_change_from_the_perfect_film_eV": 0.29, "shift_with_the_hole_eV": {"r²SCAN": 0.14, "LAK": 0.13, "HSE06": 0.16}}, {"line": "Ga 2p of atom 29", "is": "a metal with a share of the trapped electrons", "neighbours": "O at 1.89, 1.92, 2.09 and 2.28 Å; nearest metal In at 3.01 Å", "from_the_defect_Å": 1.72, "in_the_perfect_film": "O at 1.86, 1.86, 1.87, 2.16 and 2.18 Å; nearest metal In at 3.02 Å", "moved_from_there_Å": 0.17, "s_electrons_gained_in_r²SCAN": 0.09, "initial-state_shift_in_r²SCAN_eV": 0.49, "of_which_the_change_from_the_perfect_film_eV": 0.18, "shift_with_the_hole_eV": {"r²SCAN": -0.18, "LAK": -0.19, "HSE06": -0.18}}, {"line": "In 3d of atom 10", "is": "a metal with a share of the trapped electrons", "neighbours": "O at 2.11, 2.15, 2.17 and 2.18 Å; nearest metal Ga at 3.03 Å", "from_the_defect_Å": 1.98, "in_the_perfect_film": "O at 2.08, 2.11, 2.11, 2.15 and 2.18 Å; nearest metal Ga at 3.18 Å", "moved_from_there_Å": 0.26, "s_electrons_gained_in_r²SCAN": 0.07, "initial-state_shift_in_r²SCAN_eV": 0.29, "of_which_the_change_from_the_perfect_film_eV": 0.14, "shift_with_the_hole_eV": {"r²SCAN": -0.32, "LAK": -0.32, "HSE06": -0.35}}], "other_atoms_within_4_Å": {"columns": "the atom (and its neighbours), its distance from the defect in Å, its initial-state shift in r²SCAN, and the change in that from the perfect film, in eV", "rows": ["In 19 (5 O, was 6 O) 2.54 0.47 0.31", "O 108 (InGa2) 2.64 0.10 0.17", "O 133 (In2Zn) 2.84 -0.07 -0.05", "Zn 52 (4 O) 2.86 0.06 0.00", "O 127 (InGa2Zn) 2.90 0.71 0.05", "In 6 (5 O) 3.04 0.19 0.13", "O 121 (In2Ga) 3.13 0.07 -0.08", "Ga 36 (4 O) 3.21 0.14 0.03", "O 104 (InGaZn) 3.27 0.17 -0.07", "O 155 (InGa2) 3.28 0.21 -0.07", "O 165 (InZn3) 3.31 -0.12 0.03", "O 93 (InGaZn) 3.34 -0.35 -0.18", "O 142 (In3Ga) 3.36 0.73 0.21", "O 87 (In3Ga) 3.59 0.52 0.12", "Zn 70 (4 O) 3.64 0.72 0.08", "Ga 42 (4 O) 3.77 -0.03 -0.06", "O 156 (In3) 3.78 -0.33 0.14", "O 126 (In2Ga) 3.80 -0.18 0.08", "In 22 (5 O) 3.86 0.06 0.07"]}, "initial-state_shifts_in_r²SCAN_of_the_cell's_95_O": {"mean_change_from_the_perfect_film_of_the_13_within_4_Å_eV": 0.05, "greatest_eV": {"here": 0.97, "at_the_same_sites_in_the_perfect_film": 0.98}, "number_over_+0.8_eV": {"here": 1, "at_the_same_sites_in_the_perfect_film": 1}}, "mean_seconds_for_one_hole_on_16_vCPUs,_with_the_last_two_starting_from_r²SCAN's_orbitals": {"the start in PBEsol": 298, "r²SCAN": 497, "LAK": 536, "HSE06": 2859}, "run_times": ["r²SCAN ground state, with core levels and field gradients, in VASP, 2 runs (167 to 168 atoms): 610 to 769 s each on 16 vCPUs (AMD EPYC, Intel Xeon).", "single points with a core hole in r²SCAN, then LAK, then HSE06, in VASP, 3 runs (167 atoms): 4,035 to 4,332 s each on 16 vCPUs (AMD EPYC).", "LAK ground state, with core levels and field gradients, in VASP (167 atoms): 1,006 s on 16 vCPUs (AMD EPYC).", "HSE06 ground state, with core levels and field gradients, in VASP (167 atoms): 3,292 s on 16 vCPUs (AMD EPYC)."]}